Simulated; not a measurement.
{"formula": "Sr3Al2N4", "space_group": "C2/c", "property": "refractive index and optical absorption", "method": {"name": "r²SCAN by independent particles, moved to HSE06's gap, without excitons, local fields, phonons or spin–orbit coupling", "program": "dft", "known_error": "In our tests on 54 crystals with direct gaps over 1.2 eV, it missed the refractive index measured below the gap by 3% on average, while Abbe numbers were about a quarter too high, and absorption near the edge was often only half the measured."}, "notes": ["The onsets share the error of HSE06's gap. In our tests on 150 semiconductors to which it gave 1 to 4 eV, HSE06 missed the measured gap by 0.3 eV on average, and was up to about 1 eV too narrow in ionic ones.", "Coordinates of k are in the reciprocal axes of the conventional cell.", "The remaining notes are on the crystal's structure and ground state.", "The gap in r²SCAN is typically 20 to 30% too narrow, by our tests."], "values": {"refractive_index_at_long_wavelengths": 2.21, "electronic_permittivity": 4.86, "refractive_index_at_589_nm": 2.3, "refractive_index_at_589_nm_by_polarisation": {"nearly perpendicular to the ab plane": 2.26, "along b": 2.3, "at 5° from a": 2.33}, "birefringence_at_long_wavelengths": 0.056, "birefringence_at_589_nm": 0.072, "abbe_number": 17, "onset_of_direct_absorption_at_1_per_μm_eV": 3.39, "onset_above_band_gap_eV": 0.22, "onset_of_direct_absorption_at_10_per_μm_eV": 3.91, "direct_absorption_at_589_nm_per_μm": 0, "efficiency_of_an_ideal_solar_cell_0.5_μm_thick_by_direct_absorption_percent": 1.8}, "structure": {"cell": {"a": 11.154, "b": 8.613, "c": 5.718, "beta": 93.56}, "sites": [["Sr", "4e", 0, 0.1022, 0.25], ["Sr", "8f", 0.1207, 0.3614, 0.5597], ["Al", "8f", 0.2082, 0.1183, 0.9239], ["N", "8f", 0.1281, 0.3102, 0.0178], ["N", "8f", 0.1726, 0.0631, 0.6033]], "relaxed_in": "r²SCAN", "starting_structure": "a calculated one from the Alexandria database"}, "ground_state": {"method": "r²SCAN", "program": "dft", "energy_above_hull_meV_per_atom": 49, "magnetic_order": "none"}, "notes_on_the_results": {"notes": ["Every transition is moved up by 0.69 eV, which makes the least direct gap 3.21 eV, as in HSE06. The band gap in HSE06 is 3.18 eV, and without phonons nothing is absorbed between the two.", "The transition across r²SCAN's least direct gap, at a point near k = (0, 0.11, 0), is weak: its Kane energy 2|p|²/m is 0.03 eV, as a mean over polarisations. The first transition at that point whose mean Kane energy is 1 eV or more lies 0.67 eV higher.", "Some polarisation reaches 1 per μm at 3.34 eV, and at 3.67 eV all of them do, a spread of 0.32 eV. The first polarisation lies at 24° from a and the last at 16° from c, 79° apart.", "Up to 10 eV, the mean ε₂, smoothed by 0.1 eV, has a peak of 6.1 at 7.0 eV.", "Sunlight (AM1.5G) offers 1.1 mA/cm² above the band gap of 3.18 eV, of which a film 500 nm thick on a mirror, with no reflection at its front, absorbs 0.7. With only the radiative loss of a perfect absorber with that gap, a film's efficiency would be 1.8%.", "The remaining notes are on the crystal's structure and ground state.", "The crystal lies 49 meV per atom above another structure of this formula, one from the Materials Project in space group Pnna."]}, "run_times": {"this_property": ["HSE06 single point with band energies (18 atoms, 36 k-points, bands at 8 k-points): 24 s on 16 vCPUs (AMD EPYC).", "r²SCAN single point with independent-particle optics (18 atoms, 72 k-points, 36-point k-mesh for the optics, 144 bands, k·p interpolation between the k-points): 78 s on 4 vCPUs (AMD EPYC).", "r²SCAN single point with independent-particle optics (18 atoms, 72 k-points, 1 k-point for the optics, 60 empty bands): 24 s on 4 vCPUs (AMD EPYC).", "Together these used 13 vCPU-minutes."]}}